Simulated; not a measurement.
{"formula": "PdSn2", "space_group": "I4_1/acd", "property": "relaxed structure and ground state", "method": {"name": "PBE+D3", "program": "dft", "in_general": "The crystal is relaxed with density functional theory in a plane-wave PAW code, using PBE+D3, with spin. That is PBE, a GGA functional, with the D3(BJ) correction for dispersion forces. DFT starts from a learned potential's guess (PET-MAD or PET-OMat) where that lies near the starting structure, and from the starting structure too where the guess goes far. A few collinear magnetic orders are tried wherever a moment survives, and the relaxation keeps the starting symmetry unless such an order lowers it. All this is at 0 K, for perfectly ordered crystals, without zero-point energy, spin–orbit coupling or a Hubbard U."}, "structure": {"origin_choice": 2, "cell": {"a": 6.511, "c": 24.459}, "sites": [["Pd", "16d", 0, 0.25, 0.3165], ["Sn", "16e", 0.2474, 0, 0.25], ["Sn", "16f", 0.158, 0.408, 0.125]], "relaxed_in": "PBE+D3", "starting_structure": "a measured one from the Crystallography Open Database", "before_relaxation": {"space_group": "I4_1/acd", "origin_choice": 2, "cell": {"a": 6.491, "c": 24.353}, "sites": [["Pd", "16d", 0, 0.25, 0.3167], ["Sn", "16e", 0.2474, 0, 0.25], ["Sn", "16f", 0.1578, 0.4078, 0.125]]}}, "values": {"volume_Å3_per_atom": 21.6, "density_g_per_cm3": 8.81, "formation_energy_eV_per_atom": -0.401, "band_gap_eV": 0.0, "magnetic_order": "none"}, "measured": ["Measured at an unlisted temperature: a = 6.491 Å and c = 24.353 Å (Solid State Sciences 6, 147, 2004; COD 1536200). The relaxed volume is 1.1% larger. In the measured cell, the relaxed fractional coordinates put every atom within 0.01 Å of its measured place."], "notes_on_the_results": {"notes": ["Relaxed PdSn₂: space group I4_1/acd, 24 atoms in the primitive cell, 21.60 Å³ per atom, 8.81 g/cm³", "Neighbours: Pd has 8 Sn (2 at 2.81, 2 at 2.83 and 4 at 2.84 Å) and 1 Pd at 2.86 Å. Sn1 has 4 Pd (2 at 2.81 and 2 at 2.83 Å) and 6 Sn (2 at 3.18 and 4 at 3.26 Å). Sn2 has 4 Pd at 2.84 Å and 3 Sn (1 at 2.91 and 2 at 3.18 Å).", "Formation energy: −0.401 eV per atom, from fcc Pd (space group Fm-3m) and white Sn (space group I4_1/amd; PBE+D3 puts this form 49 meV per atom lower than grey Sn).", "Magnetism: no moments. No lower state came from starting with parallel spins.", "Band gap (PBE+D3): none, so it is a metal. The density of states at the Fermi level, averaged over about 0.1 eV, is 0.36 per eV per atom."]}, "run_times": {"this_calculation": ["The learned potential PET-MAD, first guess at the structure, which DFT may not use (24 atoms): 11 s on 4 vCPUs (AMD EPYC).", "PBE+D3 single point, 4 runs (24 atoms): from 16 s (64 k-points, light settings) to 35 s (25 k-points, spin-polarised) on 4 vCPUs (AMD EPYC), summing to 1.8 min.", "PBE+D3 single point (24 atoms, 243 k-points): 9 s on 16 vCPUs (AMD EPYC).", "PBE+D3 relaxation (24 atoms, 72 k-points, 6 steps): 16 s on 16 vCPUs (AMD EPYC).", "PBE+D3 single point with band energies (24 atoms, 100 k-points, bands at 58 k-points): 29 s on 16 vCPUs (AMD EPYC).", "s-dftd3, D3 dispersion energies at several volumes (24 atoms): 2 s on 4 vCPUs (Intel Xeon).", "Together these used 23 vCPU-minutes."]}}